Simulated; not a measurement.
{"material": "amorphous W₅₅Mo₄₀N₅", "nominal_atomic_percent": {"Mo": 40.0, "N": 5.0, "W": 55.0}, "how_its_cells_were_made": "The learned potential PET-MAD-S 1.6 cooled 6 melts of about 100 atoms (starting temperature 4500 K) at 98 to 300 K/ps, with its pressure corrected to DFT's, to 45% of their starting temperature, and then to 300 K in a few ps. VASP, in r²SCAN at one k-point, without spin, then relaxed each glass's atoms and volume at 0 K. Springs keep nitrogen atoms from pairing while a cell is hot, so a real melt might lose that nitrogen as gas. So fast a quench leaves more disorder than a real glass has, and the composition may really crystallise or unmix.", "cell": "Number 1 of 5. One cell's values scatter about the glass's.", "atoms_in_the_cell": {"Mo": 40, "N": 4, "W": 55}, "structure": {"method": "A learned potential's quench, relaxed in r²SCAN by VASP.", "cubic_cell_side_angstrom": 11.652, "positions_angstrom": {"Mo": [[3.6, 5.02, 6.03], [0.69, 9.02, 6.48], [11.0, 3.34, 2.83], [2.28, 9.51, 8.89], [6.9, 10.05, 10.8], [3.06, 5.67, 3.26], [6.97, 5.47, 1.05], [6.87, 8.02, 0.53], [9.55, 7.58, 2.14], [5.09, 7.09, 5.57], [0.15, 0.89, 2.49], [3.18, 4.91, 8.9], [5.05, 10.17, 1.45], [2.04, 3.0, 2.07], [2.1, 6.97, 7.52], [6.6, 2.94, 2.36], [6.68, 0.51, 9.37], [0.44, 10.03, 1.58], [11.1, 11.26, 5.53], [10.58, 8.6, 4.29], [2.56, 9.61, 0.32], [4.17, 7.29, 1.15], [10.17, 0.88, 0.54], [1.18, 4.18, 4.88], [11.62, 7.65, 11.4], [0.1, 1.95, 7.11], [9.42, 9.61, 0.45], [3.26, 2.85, 11.03], [10.17, 4.44, 5.59], [5.29, 2.78, 5.92], [9.23, 8.61, 9.49], [6.17, 7.71, 3.05], [7.61, 4.82, 6.31], [0.31, 2.96, 0.22], [10.29, 1.94, 4.92], [6.4, 0.32, 6.58], [7.58, 7.21, 7.12], [1.9, 11.44, 6.68], [2.15, 5.24, 0.24], [10.77, 4.57, 10.16]], "N": [[7.35, 10.04, 6.17], [9.17, 7.93, 5.76], [4.29, 1.06, 6.92], [5.08, 6.01, 2.52]], "W": [[4.67, 8.83, 10.46], [10.94, 6.81, 6.19], [6.7, 9.58, 8.05], [5.92, 4.92, 4.02], [1.44, 10.17, 4.11], [11.15, 5.36, 1.1], [3.8, 2.8, 3.83], [2.44, 7.26, 10.42], [1.36, 7.55, 1.99], [5.55, 4.99, 8.0], [8.24, 6.78, 4.38], [9.06, 6.44, 11.42], [7.73, 4.66, 9.84], [5.92, 9.68, 4.77], [4.41, 2.15, 8.73], [11.38, 10.77, 8.17], [0.59, 4.85, 7.52], [4.49, 4.34, 1.44], [2.7, 2.57, 6.69], [7.46, 10.21, 2.36], [9.33, 9.54, 6.95], [4.37, 0.09, 10.76], [11.15, 1.35, 9.71], [5.96, 0.57, 3.54], [0.03, 10.25, 10.67], [3.92, 0.1, 5.13], [3.51, 8.81, 3.29], [8.88, 3.48, 0.72], [8.72, 1.42, 2.74], [1.69, 0.69, 0.17], [4.56, 1.55, 1.31], [7.76, 2.41, 5.22], [4.66, 7.57, 8.16], [4.95, 5.79, 10.75], [2.0, 0.46, 9.25], [9.64, 3.35, 7.9], [9.1, 0.79, 7.47], [3.49, 9.18, 6.11], [11.64, 7.75, 8.81], [9.11, 11.14, 9.85], [2.97, 0.0, 2.54], [9.56, 6.06, 8.44], [6.98, 2.73, 8.04], [1.46, 1.49, 4.5], [8.34, 11.34, 4.92], [6.97, 7.2, 9.71], [10.02, 10.68, 2.97], [7.19, 0.71, 0.64], [8.69, 4.43, 3.3], [4.37, 10.87, 8.12], [11.33, 6.01, 3.6], [8.7, 2.15, 10.15], [1.79, 7.3, 4.82], [6.05, 3.0, 11.03], [1.41, 3.1, 9.26]]}}, "density": {"method": "The volume that VASP's r²SCAN gave after the learned potential's quench.", "known_error": "Against 31 measured amorphous metals it was 3% high on average, and its root-mean-square error in a change was 9%.", "g_per_cm3": 14.7}, "resistivity": {"method": "Calculated by the Kubo–Greenwood formula, in r²SCAN without spin, by our plane-wave PAW DFT code, at 500 eV on a shifted 3×3×3 mesh. The formula's delta function is broadened to a half-width of 0.1 eV at 1/e of its height. The conductivity is averaged over the axes. The structure is VASP's relaxed one, with no thermal motion, so the temperature enters only by the Fermi function. Spin–orbit coupling, localisation beyond the cell, and a real sample's impurities, voids and surfaces are left out.", "known_error": "It narrowly missed our bar on 93 measured amorphous metals with under 40% of Mn, Fe and Co. It was about 10% low on average, and the root-mean-square error of the logarithm was 26% (32% among films), against 53% for one constant. By a split made afterwards, the 71 that are based on transition metals give 21% against 28%, with 83% of clearly different pairs in the right order, where our bar is 85%. All ten that measure over 300 µΩ cm came out at 0.4 to 0.7 of that. Only one of the 93 held nitrogen, and none was a boride or phosphide of an early transition metal.", "at_300_k_microohm_cm": 133.0, "at_other_broadenings_microohm_cm": {"0.05 eV": 130.0, "0.2 eV": 134.0, "0.4 eV": 123.0}, "notes_on_the_results": {"cautions": ["Among the checked alloys that were calculated at 100 to 200 µΩ cm, one constant did as well as this method (22%), so a small difference from another such alloy may not be real."]}}, "density_of_states": {"method": "Our sums over the same levels, in r²SCAN without spin, by our plane-wave PAW DFT code, each broadened by exp(−x²/s²) with s = 0.15 eV, and counting both spins.", "known_error": "It wasn't checked against measurements. A measured Sommerfeld coefficient is larger than the bare one, by the electrons' coupling to vibrations and spins.", "at_the_fermi_level_per_ev_and_atom": 0.7}, "run_times": ["r²SCAN ground state and Kubo–Greenwood sums in our DFT code (99 atoms): 345 s on 16 vCPUs (AMD EPYC)."]}